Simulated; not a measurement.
{"formula": "YAuSnS3", "space_group": "Cmcm", "property": "band gap", "method": {"name": "HSE06, without phonons or spin–orbit coupling, but for the values that name the coupling", "program": "dft", "known_error": "In our tests on 150 semiconductors to which it gave 1 to 4 eV, HSE06 missed the measured gap by 0.3 eV on average, and was up to about 1 eV too narrow in ionic ones."}, "notes": ["HSE06's band edges were sought on its k-mesh, at points where the ground state's bands lie at or near their edges, and where its own levels pointed to a narrower gap. So a place that symmetry doesn't fix is usually taken from those bands, and is only rough.", "The change that spin–orbit coupling makes to the gap is from HSE06 made self-consistent with it.", "Coordinates of k are in the reciprocal axes of the conventional cell."], "values": {"band_gap_eV": 1.39, "gap_type": "indirect", "valence_top_at": "Γ", "conduction_bottom_at": "near k = (0, 0.67, 0)", "least_direct_gap_eV": 1.48, "least_direct_gap_at": "Γ", "band_gap_with_spin_orbit_eV": 1.34, "least_direct_gap_with_spin_orbit_eV": 1.44}, "structure": {"cell": {"a": 4.049, "b": 14.152, "c": 10.207}, "sites": [["Y", "4a", 0, 0, 0], ["Au", "4c", 0, 0.3472, 0.25], ["Sn", "4c", 0, 0.6923, 0.25], ["S", "4c", 0, 0.066, 0.25], ["S", "8f", 0, 0.369, 0.0235]], "relaxed_in": "r²SCAN", "starting_structure": "a calculated one from the Open Quantum Materials Database"}, "ground_state": {"method": "r²SCAN", "program": "dft", "energy_above_hull_meV_per_atom": 46, "band_gap_eV": 1.06, "band_gap_with_spin_orbit_eV": 1.02, "magnetic_order": "none"}, "notes_on_the_results": {"notes": ["At their nearest, the two edges' k-points lie 0.30 Å⁻¹ apart."]}, "run_times": {"this_property": ["HSE06 single point with band energies, 2 runs (12 atoms): 16 s (20 k-points, bands at 2 k-points) and 27 s (81 k-points, bands at 8 k-points) on 16 vCPUs (AMD EPYC).", "HSE06+SOC single point with band energies (12 atoms, 20 k-points, bands at 2 k-points): 88 s on 16 vCPUs (AMD EPYC).", "Together these used 35 vCPU-minutes."]}}